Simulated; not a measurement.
{"formula": "MgCo4O8", "space_group": "R3m", "property": "Bader charges", "method": {"name": "r²SCAN+U (U = 2.3 eV on Co), with Bader's analysis of the density", "program": "our DFT code", "known_error": "In our tests on over 100 crystals, our DFT code's and VASP's mean charges of an element differed by 0.01 e in the median, and by about 0.3 e at most, in perchlorates, where our DFT code's match a calculation with all the electrons."}, "notes": ["Sites are numbered by element in the order of the structure's list, and are given only where an element's atoms differ by 0.05 e or more.", "A Bader charge is not an oxidation state: in a salt it's usually smaller, and in an alloy it also counts how the atoms share the space.", "Our own script averages the atoms' charges, and gives any maximum of the density on a bond between two like atoms of a non-metal or metalloid to those atoms.", "The remaining notes are on the crystal's structure and ground state.", "In our tests on oxides, the gap in r²SCAN with a U missed measured ones by 0.5 eV on average, and was about as often too wide as too narrow.", "r²SCAN+U can choose the wrong magnetic order, or give one to a crystal that really has none."], "caution": "The crystal's structure or ground state is in some doubt; see the notes after the results.", "structure": {"cell": {"a": 5.654, "c": 14.442}, "sites": [["Mg", "3a", 0, 0, 0], ["Co", "3a", 0, 0, 0.3773], ["Co", "9b", 0.1633, 0.8367, 0.8347], ["O", "3a", 0, 0, 0.2394], ["O", "3a", 0, 0, 0.7655], ["O", "9b", 0.1514, 0.8486, 0.0953], ["O", "9b", 0.1826, 0.8174, 0.568]], "relaxed_in": "r²SCAN+U (U = 2.3 eV on Co)", "starting_structure": "a calculated one from the Materials Project"}, "values": {"mean_charges_e": {"Mg": 1.75, "Co": 1.6, "O": -1.02}, "charges_of_unlike_sites_e": {"Co1": 1.45, "Co2": 1.66, "O1": -1.05, "O2": -0.85, "O3": -1.14, "O4": -0.94}, "mean_basin_volumes_Å3": {"Mg": 4.5, "Co": 7.8, "O": 12.2}}, "ground_state": {"method": "r²SCAN+U", "program": "our DFT code", "energy_above_hull_meV_per_atom": 132, "magnetic_order": "antiferromagnetic"}, "notes_on_the_results": {"notes": ["The remaining notes are on the crystal's structure and ground state.", "Another structure of this formula, one from the Materials Project in space group C2, lies 38 meV per atom below the crystal."]}, "run_times": {"this_property": ["Our DFT code, r²SCAN+U single point with Bader charges (26 atoms, 200 k-points, spin-polarised): 46 s on 16 vCPUs (AMD EPYC)."]}}